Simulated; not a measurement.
{"material": "amorphous SiO₂/largely crystalline HfO₂ with an oxide layer of 50% B and 50% Mg", "family": "dipole layers between amorphous silica and largely crystalline hafnia", "design": {"dopant": "Mg", "codopant": "B", "share": 50}, "added_cations_1e14_per_cm2": {"B": 3.63, "Mg": 3.63}, "method": "Learned potentials made this structure. NEP89 quenched the two films, and PET-MAD relaxed them, and then, with every mass set to 25 u, melted the middle of the stack at 5000 K, held it at 3200 K for 4.5 ps, cooled it to 1400 K in 9 ps and then to 100 K, and relaxed it. r²SCAN at 500 eV (PAW, Γ point, dipole correction) then relaxed it for up to 12 steps, towards 0.12 eV/Å. Atoms tagged 0 stayed where the potentials put them, and those tagged 2 moved as one body. The undoped stacks' and crystalline oxides' values were calculated beforehand in the DFT code, with the same PAW files. A threshold shift is the vacuum step of a blank, which is the same stack with a layer of HfO₂, less this stack's.", "check_against_measurements": "This method missed its check: for six elements, differences between mean shifts were 0.32 V off, where 0.25 was allowed and predicting no change gives 0.44. That supports a large change's direction, and not its size. The other quantities are unchecked.", "limits": "There is no silicon channel, gate metal or fixed charge, and the layer was put at the interface by hand. The potentials have no explicit long-range electrostatics. PET-MAD's energies favour large dipoles more than r²SCAN's do, so it probably exaggerates differences between layers. The slab's free faces can set its gap. The melt's height is fixed by an assumed volume for each oxide, which the added thickness mostly repeats.", "note": "This is one small glass. Its step scatters from glass to glass by 0.6 to 1.2 V, depending on the layer, so only the mean of many is a prediction. A state's shares are as the DFT code divides it among the atoms, and another division would give other shares.", "zero_of_the_shifts": "The blank only adds HfO₂ to HfO₂, which should shift nothing, yet its vacuum step lies 0.26 ± 0.05 V from that of the stack with no layer, for an unknown cause. So the zero of these shifts is unsure by about that much, and those from the blank were mostly more negative than the measured ones. This layer's mean shift is negative from the blank and positive from the stack with no layer, so the calculation doesn't show which way it moves a threshold.", "threshold_shift_of_all_cells_V": {"mean": -0.23, "standard_error": 0.079, "cells": 127, "mean_from_the_stack_with_no_layer": 0.039}, "r2SCAN": {"vacuum_step_hafnia_less_silica_eV": -1.801, "slab_gap_eV": 3.985, "highest_filled_state_shares": {"O": 0.94, "Si": 0.04, "Hf": 0.0, "B": 0.0, "Mg": 0.02}, "lowest_empty_state_shares": {"O": 0.42, "Si": 0.0, "Hf": 0.56, "B": 0.01, "Mg": 0.01}, "threshold_shift_V": 0.63, "largest_force_left_eV_per_angstrom": 0.11, "dopants": {"B": {"effective_coordination_number": 2.95, "oxygen_bond_angstrom": 1.375, "share_of_its_oxygens_on_Si": 0.09, "share_of_its_oxygens_on_Hf": 0.73}, "Mg": {"effective_coordination_number": 3.82, "oxygen_bond_angstrom": 1.994, "share_of_its_oxygens_on_Si": 0.33, "share_of_its_oxygens_on_Hf": 0.53}}, "Si_O_Si_bridges": 46, "oxygens_on_one_Si": 4, "O_O_bonds": 0}, "structure_from_the_learned_potentials": {"cell_angstrom": [10.5, 10.5, 28.0], "elements": "O O O O O Si Si O O O O O O O Si O O Si O O O Si Si Si Si O O Si O O O Si O Si O O O O O O O Si O O O Si O Si O O Si Si O O Si O Si O O Si Si O O O Si O Si O O Si O Si Hf Hf Hf Hf Hf O O O O Hf O O Hf O Hf Hf Hf O O O O Hf O Hf O O O O O O O O O O O O O O O Hf Hf O Hf O Hf O O O Hf O Hf O O O O Hf O Hf O Hf Hf Hf O O O O O O O O O Hf O B Mg O B O O B O Mg O Mg O O O O Mg B", "tags": "111011110011111000011110100010110000011011011000010000010010110001100001212121212122212122111222111222212211211212212212111122111111212212212211111111111111111111", "positions_angstrom": [[3.163, 8.871, 12.376], [2.475, 7.577, 10.216], [1.998, 4.388, 9.85], [6.349, 4.383, 5.58], [7.109, 8.814, 9.315], [3.299, 7.423, 11.614], [3.326, 3.737, 10.462], [4.864, 7.08, 11.316], [3.03, 7.819, 5.932], [0.044, 4.913, 8.311], [10.456, 0.356, 9.658], [7.926, 2.792, 11.968], [8.676, 10.085, 11.378], [6.616, 4.954, 11.428], [2.493, 10.205, 11.757], [4.617, 9.996, 6.101], [5.6, 1.878, 5.586], [1.66, 4.864, 8.367], [2.139, 3.711, 7.335], [4.462, 4.84, 10.133], [7.908, 7.522, 11.622], [6.524, 3.26, 11.386], [2.462, 8.852, 9.211], [7.954, 4.515, 5.844], [5.623, 5.909, 10.472], [3.749, 8.804, 8.281], [10.024, 2.492, 7.266], [2.183, 3.877, 5.714], [6.387, 2.775, 9.847], [4.959, 3.397, 7.66], [0.824, 10.14, 12.116], [9.373, 3.247, 11.33], [3.728, 3.622, 5.284], [8.817, 10.15, 5.981], [9.662, 0.844, 5.249], [1.021, 2.878, 5.118], [1.15, 9.013, 8.279], [5.4, 2.55, 12.286], [6.309, 6.418, 9.101], [2.187, 6.271, 7.772], [1.203, 6.357, 14.496], [3.876, 2.369, 12.871], [5.723, 0.973, 8.059], [9.588, 8.378, 9.699], [2.599, 10.168, 10.156], [6.803, 7.678, 8.131], [1.872, 5.429, 5.305], [10.202, 9.527, 8.763], [5.679, 7.827, 6.962], [3.199, 0.961, 12.383], [5.149, 3.364, 6.032], [10.038, 2.383, 5.638], [9.385, 9.998, 7.482], [8.171, 4.303, 7.46], [5.798, 0.552, 6.477], [3.834, 2.361, 9.715], [9.48, 3.697, 8.208], [8.848, 3.365, 5.098], [10.259, 1.92, 11.729], [4.233, 8.568, 6.767], [8.219, 8.654, 10.572], [9.199, 3.181, 9.699], [7.244, 10.468, 6.097], [8.555, 5.945, 5.328], [9.135, 7.288, 6.047], [3.049, 3.498, 12.033], [5.218, 2.324, 8.833], [8.223, 7.359, 7.406], [0.26, 7.228, 6.225], [1.817, 6.752, 6.26], [8.934, 8.699, 5.246], [10.083, 0.412, 11.216], [0.868, 1.413, 22.466], [8.202, 7.742, 15.491], [3.462, 3.163, 21.381], [9.688, 8.57, 18.51], [8.71, 6.663, 21.357], [3.664, 3.124, 19.071], [2.346, 4.912, 21.085], [5.644, 6.865, 18.038], [7.591, 4.914, 21.073], [4.927, 1.463, 18.731], [4.833, 3.167, 22.854], [7.275, 10.158, 22.891], [6.127, 1.412, 22.477], [3.788, 4.888, 17.095], [3.463, 6.665, 21.378], [4.882, 6.463, 15.907], [8.708, 10.163, 21.356], [2.019, 3.161, 22.902], [0.953, 3.654, 15.754], [3.491, 6.513, 19.332], [0.823, 9.771, 18.201], [6.128, 4.913, 22.474], [10.077, 3.163, 22.832], [0.872, 4.911, 22.468], [9.767, 4.641, 11.929], [6.172, 3.112, 18.776], [0.851, 3.311, 19.004], [4.872, 1.419, 20.895], [4.873, 8.413, 20.894], [7.276, 6.663, 22.888], [2.018, 6.664, 22.894], [8.063, 9.219, 17.197], [7.592, 8.412, 21.07], [10.119, 1.416, 20.876], [8.854, 3.135, 19.264], [9.369, 1.665, 17.144], [10.12, 8.417, 20.878], [3.5, 6.819, 14.621], [3.924, 2.332, 14.438], [6.129, 8.411, 22.472], [10.009, 4.88, 18.803], [7.276, 3.164, 22.89], [0.871, 8.414, 22.465], [7.366, 0.274, 15.536], [3.461, 10.166, 21.377], [4.832, 10.166, 22.849], [9.485, 0.975, 14.457], [2.017, 10.164, 22.898], [2.478, 10.266, 16.972], [9.127, 6.71, 19.248], [7.787, 2.955, 17.484], [3.533, 8.506, 17.017], [10.078, 6.664, 22.832], [4.832, 6.665, 22.854], [9.052, 10.299, 19.301], [4.36, 8.152, 18.764], [9.795, 7.365, 16.719], [5.032, 4.896, 18.655], [6.277, 7.734, 15.428], [2.116, 3.684, 17.452], [8.709, 3.164, 21.358], [10.469, 1.351, 18.762], [2.344, 1.416, 21.082], [10.12, 4.912, 20.88], [9.056, 4.49, 17.041], [2.347, 8.417, 21.084], [4.87, 4.918, 20.895], [3.836, 10.199, 19.202], [10.076, 10.169, 22.831], [7.591, 1.413, 21.079], [8.878, 9.267, 14.393], [10.466, 5.501, 15.726], [1.6, 1.615, 17.432], [7.415, 10.404, 16.923], [0.344, 1.758, 15.681], [1.477, 10.457, 15.325], [2.409, 6.49, 13.898], [2.514, 6.363, 12.526], [6.757, 0.756, 17.774], [8.551, 0.083, 14.766], [6.444, 4.809, 16.983], [5.343, 1.524, 15.393], [6.684, 2.914, 15.673], [0.248, 9.904, 13.997], [1.014, 5.453, 17.588], [5.636, 4.951, 14.792], [8.83, 6.117, 14.522], [4.181, 1.015, 16.919], [8.434, 5.888, 12.48], [6.236, 4.218, 15.729]]}, "structure_after_r2SCAN": {"cell_angstrom": [10.5, 10.5, 28.0], "elements": "O O O O O Si Si O O O O O O O Si O O Si O O O Si Si Si Si O O Si O O O Si O Si O O O O O O O Si O O O Si O Si O O Si Si O O Si O Si O O Si Si O O O Si O Si O O Si O Si Hf Hf Hf Hf Hf O O O O Hf O O Hf O Hf Hf Hf O O O O Hf O Hf O O O O O O O O O O O O O O O Hf Hf O Hf O Hf O O O Hf O Hf O O O O Hf O Hf O Hf Hf Hf O O O O O O O O O Hf O B Mg O B O O B O Mg O Mg O O O O Mg B", "tags": "111011110011111000011110100010110000011011011000010000010010110001100001212121212122212122111222111222212211211212212212111122111111212212212211111111111111111111", "positions_angstrom": [[3.139, 8.874, 12.378], [2.467, 7.581, 10.211], [1.99, 4.387, 9.847], [6.349, 4.383, 5.58], [7.103, 8.833, 9.296], [3.265, 7.423, 11.619], [3.318, 3.731, 10.447], [4.829, 7.057, 11.344], [3.03, 7.819, 5.932], [0.044, 4.913, 8.311], [10.452, 0.368, 9.642], [7.909, 2.789, 11.961], [8.663, 10.112, 11.357], [6.602, 4.957, 11.419], [2.475, 10.21, 11.758], [4.617, 9.996, 6.101], [5.6, 1.878, 5.586], [1.66, 4.864, 8.367], [2.139, 3.711, 7.335], [4.453, 4.831, 10.118], [7.876, 7.551, 11.603], [6.509, 3.264, 11.383], [2.461, 8.857, 9.21], [7.954, 4.515, 5.844], [5.599, 5.911, 10.475], [3.749, 8.804, 8.281], [10.024, 2.492, 7.266], [2.183, 3.877, 5.714], [6.375, 2.773, 9.848], [4.959, 3.397, 7.66], [0.802, 10.161, 12.106], [9.354, 3.26, 11.329], [3.728, 3.622, 5.284], [8.817, 10.15, 5.981], [9.662, 0.844, 5.249], [1.021, 2.878, 5.118], [1.15, 9.013, 8.279], [5.381, 2.564, 12.286], [6.289, 6.436, 9.113], [2.187, 6.271, 7.772], [1.074, 6.404, 14.463], [3.851, 2.382, 12.858], [5.723, 0.973, 8.059], [9.585, 8.388, 9.71], [2.593, 10.17, 10.16], [6.803, 7.678, 8.131], [1.872, 5.429, 5.305], [10.202, 9.527, 8.763], [5.679, 7.827, 6.962], [3.195, 0.964, 12.375], [5.149, 3.364, 6.032], [10.038, 2.383, 5.638], [9.385, 9.998, 7.482], [8.171, 4.303, 7.46], [5.798, 0.552, 6.477], [3.824, 2.353, 9.706], [9.48, 3.697, 8.208], [8.848, 3.365, 5.098], [10.248, 1.936, 11.715], [4.233, 8.568, 6.767], [8.204, 8.678, 10.556], [9.187, 3.193, 9.7], [7.244, 10.468, 6.097], [8.555, 5.945, 5.328], [9.135, 7.288, 6.047], [3.026, 3.499, 12.014], [5.212, 2.322, 8.829], [8.223, 7.359, 7.406], [0.26, 7.228, 6.225], [1.817, 6.752, 6.26], [8.934, 8.699, 5.246], [10.072, 0.435, 11.19], [0.703, 1.45, 22.435], [8.076, 7.783, 15.447], [3.298, 3.2, 21.35], [9.524, 8.609, 18.475], [8.546, 6.7, 21.326], [3.502, 3.162, 19.048], [2.181, 4.949, 21.054], [5.493, 6.905, 18.037], [7.426, 4.951, 21.042], [4.774, 1.504, 18.695], [4.668, 3.204, 22.823], [7.11, 10.194, 22.86], [5.962, 1.448, 22.446], [3.638, 4.917, 17.07], [3.298, 6.702, 21.347], [4.773, 6.475, 15.887], [8.544, 10.2, 21.326], [1.855, 3.198, 22.871], [0.808, 3.703, 15.738], [3.334, 6.548, 19.299], [0.661, 9.815, 18.175], [5.963, 4.95, 22.443], [9.913, 3.2, 22.802], [0.707, 4.947, 22.436], [9.732, 4.646, 11.951], [6.008, 3.152, 18.722], [0.667, 3.338, 18.968], [4.708, 1.456, 20.864], [4.708, 8.45, 20.863], [7.112, 6.7, 22.857], [1.853, 6.7, 22.863], [7.939, 9.272, 17.135], [7.427, 8.449, 21.039], [9.955, 1.453, 20.845], [8.666, 3.195, 19.233], [9.225, 1.706, 17.114], [9.956, 8.454, 20.847], [3.369, 6.858, 14.634], [3.874, 2.35, 14.424], [5.964, 8.447, 22.441], [9.847, 4.921, 18.771], [7.111, 3.201, 22.859], [0.707, 8.451, 22.434], [7.238, 0.324, 15.478], [3.296, 10.203, 21.346], [4.667, 10.203, 22.818], [9.373, 1.012, 14.421], [1.852, 10.2, 22.867], [2.332, 10.304, 16.954], [8.956, 6.748, 19.215], [7.644, 3.0, 17.452], [3.363, 8.534, 16.996], [9.914, 6.701, 22.801], [4.667, 6.702, 22.823], [8.886, 10.333, 19.267], [4.195, 8.188, 18.731], [9.656, 7.4, 16.689], [4.874, 4.937, 18.629], [6.152, 7.766, 15.422], [1.96, 3.729, 17.442], [8.544, 3.201, 21.327], [10.317, 1.37, 18.728], [2.18, 1.452, 21.052], [9.955, 4.948, 20.849], [8.901, 4.537, 17.001], [2.182, 8.454, 21.053], [4.706, 4.955, 20.864], [3.67, 10.245, 19.174], [9.911, 10.206, 22.8], [7.426, 1.449, 21.048], [8.755, 9.305, 14.349], [10.332, 5.551, 15.695], [1.458, 1.653, 17.412], [7.286, 10.451, 16.862], [0.214, 1.805, 15.652], [1.344, 10.487, 15.308], [2.297, 6.523, 13.886], [2.44, 6.384, 12.522], [6.61, 0.791, 17.708], [8.429, 0.124, 14.711], [6.258, 4.867, 16.922], [5.274, 1.531, 15.386], [6.578, 2.966, 15.62], [0.137, 9.93, 13.964], [0.864, 5.496, 17.578], [5.506, 4.989, 14.715], [8.709, 6.161, 14.488], [4.042, 1.052, 16.892], [8.396, 5.909, 12.446], [6.102, 4.259, 15.659]]}, "run_times": ["melt and quench of 2 cells with the learned potential PET-MAD, 64 runs (162 atoms): 2,674 to 4,575 s each on 4 vCPUs (AMD EPYC, Intel Xeon).", "r²SCAN relaxation, 128 runs (162 atoms): 99 to 1,332 s each on 16 vCPUs (AMD EPYC, Intel Xeon).", "HSE06 single point, 4 runs (162 atoms): 365 to 832 s each on 16 vCPUs (AMD EPYC, Intel Xeon)."]}